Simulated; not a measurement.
{"formula": "Li2AlH5", "space_group": "Cmcm", "property": "relaxed structure and formation energy", "method": {"name": "r²SCAN", "program": "dft", "known_error": "On compounds other than oxides and halides in our tests, it missed measured formation enthalpies by 0.06 eV per atom and volumes by 1.6% on average. Its competing phases and elements may have used any of our builds. Put on one zero, their energies agreed within 0.13 meV per atom in nine of ten, but about one magnetic run in fifty ended in another state."}, "notes": ["A learned potential took the relaxation's first steps, and DFT finished it. No distortion of lower symmetry was looked for, except any that an order of spins or orbitals brings, so the crystal may be unstable against one.", "The hull is built from a list of measured and predicted phases of these elements, in the same method. Most of those were relaxed by a learned potential and then loosely by DFT, which in a few left the potential's cell as it was.", "The formation energy leaves out zero-point energy, which matters with so much hydrogen.", "A label such as H1 counts that element's sites, in the structure's order.", "The formation energy is relative to bcc Li, fcc Al and H₂ molecules.", "Our list of phases has no other structure of this formula, so none was compared.", "The gap in r²SCAN is typically 20 to 30% too narrow, by our tests."], "structure": {"cell": {"a": 3.479, "b": 9.494, "c": 9.107}, "sites": [["Li", "8f", 0, 0.1362, 0.0622], ["Al", "4c", 0, 0.8271, 0.25], ["H", "4c", 0, 0.3048, 0.25], ["H", "8f", 0, 0.0503, 0.6181], ["H", "8f", 0, 0.2993, 0.6086]], "relaxed_in": "r²SCAN", "before_relaxation": {"source": "a calculated one, made by putting other elements into a structure from the Materials Project or the Crystallography Open Database and relaxing it with the learned potential PET-OMat", "space_group": "Cmcm", "cell": {"a": 3.544, "b": 9.416, "c": 9.053}, "sites": [["Li", "8f", 0, 0.1383, 0.0631], ["Al", "4c", 0, 0.8252, 0.25], ["H", "4c", 0, 0.3006, 0.25], ["H", "8f", 0, 0.0498, 0.6175], ["H", "8f", 0, 0.302, 0.6068]]}}, "values": {"formation_energy_eV_per_atom": -0.278, "energy_above_hull_meV_per_atom": 20, "cohesive_energy_eV_per_atom": 2.58, "band_gap_eV": 3.52, "gap_is_direct": false, "least_direct_gap_eV": 3.67, "density_g_per_cm3": 1.01, "volume_Å3_per_atom": 9.4, "magnetic_order": "none", "dimensions_of_bonding": 3, "is_polar": false, "nearest_neighbours_Å": {"Al–H": 1.67, "Li–H": 1.83}, "neighbours": {"Li": "6 H (4 at 1.83 to 1.89 and 2 at 2.19 to 2.34 Å)", "Al": "6 H (2 at 1.67, 2 at 1.75 and 2 at 1.76 Å) [AlH₆ octahedron, angles 85 to 95°]", "H1": "2 Al at 1.75 Å (166° apart) and 2 Li at 2.34 Å", "H2": "1 Al at 1.67 Å and 2 Li at 1.83 and 1.84 Å", "H3": "1 Al at 1.76 Å and 3 Li (2 at 1.89 and 1 at 2.19 Å)"}, "shortest_distances_of_other_pairs_Å": {"Li–Li": 2.82, "Li–Al": 2.86, "Al–Al": 3.48}, "lowest_mixture_of_other_formulas": [{"formula": "Li3AlH6", "space_group": "R-3", "share_of_atoms": 0.625, "formation_energy_eV_per_atom": -0.34, "structure_is_from": "the Materials Project"}, {"formula": "LiAlH4", "space_group": "P2_1/c", "share_of_atoms": 0.375, "formation_energy_eV_per_atom": -0.227, "structure_is_from": "our own calculations"}], "energy_above_that_mixture_meV_per_atom": 20}, "notes_on_the_results": {"notes": ["Through its 6 H, Li shares edges with 3 Li and 3 Al, and corners with 3 Li (Li–H–Li 94 to 134°) and 1 Al. Through its 6 H, Al shares edges with 6 Li, and corners with 2 Li and 2 Al (Al–H–Al 166°).", "The relaxed crystal is itself among the listed phases, one from Alexandria.", "No moments survive from a start with parallel spins.", "The band gap is indirect, from Γ to a point near k = (0.34, 0, 0). The least direct gap lies at a point near k = (0.33, 0, 0). Here k is in the reciprocal axes of the conventional cell."]}, "run_times": {"relaxation_and_ground_state": ["The learned potential PET-MAD, first guess at the structure, which DFT may not use (16 atoms): 41 s on 4 vCPUs (AMD EPYC).", "r²SCAN single point, 2 runs (16 atoms): 16 s (80 k-points, spin-polarised) and 19 s (288 k-points) on 4 vCPUs (Intel Xeon).", "r²SCAN relaxation (16 atoms, 80 k-points, 6 steps): 15 s on 4 vCPUs (Intel Xeon).", "r²SCAN single point with band energies, 2 runs (16 atoms, 80 k-points): 12 s (bands at 17 k-points) and 17 s (bands at 79 k-points) on 4 vCPUs (Intel Xeon).", "Together these used 8.0 vCPU-minutes."]}}